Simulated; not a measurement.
{"formula": "AgAs3O8", "space_group": "C2/m", "property": "surface energy and band edges", "of": {"face": "(1 1 0)", "termination": "half a plane of AgAs, with 2 O at 0.99 Å beneath it as cut"}, "method": {"name": "r²SCAN on a slab, with HSE06 for the band edges that are marked so", "program": "dft", "known_error": "In our tests on ten faces, ionisation energies were on average 0.4 eV off in HSE06 and 0.8 in r²SCAN, and up to 1.1 and 1.7 too low (MgO), and seven faces' affinities 0.3 and 0.4 eV off on average, and up to 0.9 and 1.2; the surface energy is untested."}, "notes": ["The band edges are the crystal's own, and leave out the face's states in the gap.", "The cut leaves half of one plane on each side, and a face that ends in a whole plane can have very different values.", "The cut breaks 8.3 As–O (1.80 to 1.84 Å) and 2.8 Ag–O (2.26 Å) bonds per nm², besides 5.5 Ag–O (2.78 Å) contacts, for the two new faces together.", "The slab is bare and stoichiometric. A learned potential (PET-OMat) chose its cut and starting positions, from which r²SCAN relaxed it, with its middle held. A reconstruction may have been missed.", "The remaining notes are on the crystal's structure and ground state.", "r²SCAN puts Cu's and Ag's filled d levels too high, so such a compound's gap is typically 0.8 to 1.5 eV too narrow, and can close."], "caution": "Some of these results are doubtful; see the notes after them.", "structure": {"cell": {"a": 7.931, "b": 5.252, "c": 7.601, "beta": 88.77}, "sites": [["Ag", "2a", 0, 0, 0], ["As", "2c", 0, 0, 0.5], ["As", "4i", 0.3499, 0, 0.7033], ["O", "4i", 0.2261, 0, 0.5208], ["O", "4i", 0.2708, 0, 0.9022], ["O", "8j", 0.0173, 0.2414, 0.3249]], "relaxed_in": "r²SCAN", "starting_structure": "a calculated one from the Open Quantum Materials Database", "slab": {"atoms": 120, "thickness_A": 21.9, "surface_cell": {"a": 7.6, "b": 9.51, "gamma": 91.0}}}, "values": {"surface_energy_J_per_m2": 0.61, "ionisation_energy_eV": 6.38, "electron_affinity_eV": 5.3, "ionisation_energy_hse06_eV": 6.85, "electron_affinity_hse06_eV": 4.54, "gap_at_face_eV": 0.26, "empty_surface_states_below_conduction_bottom_eV": 0.82, "tensile_surface_stress_averaged_over_directions_N_per_m": 0.0, "outer_atoms_move_out_from_slab_middle_A": {"As": -0.21, "Ag": -1.27}}, "ground_state": {"method": "r²SCAN", "program": "dft", "energy_above_hull_meV_per_atom": 39, "magnetic_order": "none"}, "notes_on_the_results": {"notes": ["Relaxing moves Ag atoms by up to 1.3 Å, so the values are of a face that has rearranged, and may no longer end as it was cut.", "The surface stress isn't converged with thickness: a thinner slab gives 0.3 N/m."]}, "run_times": {"this_property": ["The learned potential PET-OMat, first guess at the structure, which DFT may not use (12 atoms): 8 s on 4 vCPUs (AMD EPYC).", "The learned potential PET-OMat, screening and relaxations of candidate slabs, 3 runs (at most 128 atoms): from 3.7 min (1 face) to 13 min (12 faces) on 16 vCPUs, summing to 20 min.", "r²SCAN relaxation in a fixed cell, 7 runs (cell with vacuum): from 15 s (48 atoms, 8 k-points, 7 steps) to 7.8 min (120 atoms, 9 k-points, 10 steps) on 16 vCPUs, summing to 22 min.", "r²SCAN single point, 11 runs: from 6 s (48 atoms, 6 k-points, cell with vacuum) to 2.8 min (72 atoms, 48 k-points, cell with vacuum) on 16 vCPUs, summing to 13 min.", "r²SCAN single point with band energies, 3 runs (cell with vacuum): from 80 s (120 atoms, 12 k-points, bands at 17 k-points) to 9.9 min (120 atoms, 48 k-points, bands at 17 k-points) on 16 vCPUs, summing to 13 min.", "r²SCAN single point with band energies, 2 runs (12 atoms, bands at 1 k-point): 7 s (48 k-points) and 10 s (108 k-points) on 4 vCPUs (Intel Xeon).", "HSE06 single point with band energies (12 atoms, 108 k-points, bands at 1 k-point): 24 s on 16 vCPUs (Intel Xeon).", "HSE06 single point, 2 runs (cell with vacuum): 42 s (48 atoms, 6 k-points) and 12 min (72 atoms, 9 k-points) on 16 vCPUs.", "Together these used 21 vCPU-hours.", "These runs were for 3 cuts of its faces together."]}}